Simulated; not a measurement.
{"formula": "Cu2CdSnTe3S", "space_group": "Cm", "property": "self-trapping of a carrier as a small polaron", "of": {"carrier": "electron"}, "method": {"name": "r²SCAN+rVV10 supercell at one k-point, searched from several distortions in PBEsol, with the carrier's self-interaction avoided by taking its energy from an orbital of the distorted, neutral cell and its forces from a run with a twentieth of it", "program": "VASP 6.6.1, with our DFT code for the permittivities", "known_error": "In 34 cases in oxides and halides, of which only three were free holes, it agreed with measurement on whether a carrier traps itself."}, "notes": ["A starting distortion around a single atom was calculated for Sn and Cu, and for no other element.", "Only a few of the crystal's bonds and sites were distorted, so a trap elsewhere isn't ruled out.", "The values leave out spin–orbit coupling.", "The remaining notes are on the crystal's structure and ground state.", "The ground state's two gaps alone don't show whether spin–orbit coupling has inverted the bands.", "r²SCAN+rVV10 puts Cu's and Ag's filled d levels too high, so such a compound's gap is typically 0.6 to 1.1 eV too narrow, and can close."], "structure": {"cell": {"a": 8.544, "b": 8.569, "c": 7.3, "beta": 125.2}, "sites": [["Cu", "4b", 0, 0.2241, 0], ["Cd", "2a", 0.4687, 0, 0.4588], ["Sn", "2a", 0.0053, 0, 0.4693], ["Te", "2a", 0.6062, 0, 0.1873], ["Te", "4b", 0.1336, 0.25, 0.763], ["S", "2a", 0.101, 0, 0.2046]], "relaxed_in": "r²SCAN+rVV10", "starting_structure": "a calculated one from the Open Quantum Materials Database"}, "values": {"trapping_energy_eV": 0.0}, "ground_state": {"method": "r²SCAN+rVV10", "program": "our DFT code", "energy_above_hull_meV_per_atom": 32, "magnetic_order": "none"}, "notes_on_the_results": {"notes": ["The supercell has 48 atoms, and its images lie 11.3 Å apart. In that cell, at one mean-value k-point, away from Γ, VASP relaxed two starting distortions with PBEsol, in which none bound the electron, and then the likeliest of them with r²SCAN+rVV10. In r²SCAN+rVV10, at that k-point, the undistorted cell's lowest empty orbital is 47% on Te, 27% on Sn, 13% on S and 7% on Cu, counting only what lies within spheres about the atoms, which would miss much of it if it is s-like.", "No self-trapped electron was found. From the likeliest starting structure it spread too far to count as localised in both functionals, even when the forces that it exerts on the atoms were artificially increased. So the trapping energy is given as 0. A large polaron, wider than the cell, isn't ruled out."]}, "run_times": {"this_property": ["Our DFT code, r²SCAN single point, 2 runs (8 atoms): 8 s (45 k-points) and 16 s (180 k-points) on 4 vCPUs (AMD EPYC).", "Our DFT code, r²SCAN single point with band energies (8 atoms, 5×5×5 k-mesh, bands at 172 k-points): 20 s on 16 vCPUs (AMD EPYC).", "Our DFT code, r²SCAN single point with band energies, 2 runs (8 atoms, 5×5×5 k-mesh): 13 s (bands at 10 k-points) and 15 s (bands at 15 k-points) on 4 vCPUs (AMD EPYC).", "Our DFT code, r²SCAN DFPT permittivity and Born charges with their ground state (8 atoms, 45 k-points): 7.6 min on 4 vCPUs (AMD EPYC 9R45).", "Our DFT code, r²SCAN DFPT Γ-point phonons with their ground state (8 atoms, 45 k-points): 41 min on 4 vCPUs (Intel Xeon 6975P-C).", "pydefect, finite-size charge corrections: 2 s on 4 vCPUs (AMD EPYC)."]}}